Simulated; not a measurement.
{"formula": "Ca4Ta2O9", "space_group": "P-3c1", "property": "band gap under pressure", "method": {"name": "r²SCAN, from cells of slightly less and more volume with the shape and atoms relaxed, at 0 K", "program": "dft", "known_error": "In our tests of r²SCAN on nine mostly stiff crystals without moments, the gap's dE/d ln V was on average 1.0 eV from the measured one and its dE/dP 7 meV per GPa, though a soft crystal's error per GPa can be many times that."}, "notes": ["The slopes leave out spin–orbit coupling, which can change them.", "The remaining notes are on the crystal's structure and ground state.", "In a wide-gap oxide of Ti, V, Nb, Ta, Mo or W, the gap in r²SCAN is typically 0 to 15% below the measured edge of absorption, by our tests."], "caution": "The crystal's structure or ground state is in some doubt; see the notes after the results.", "structure": {"cell": {"a": 5.624, "c": 14.736}, "sites": [["Ca", "4d", "1/3", "2/3", 0.0245], ["Ca", "4d", "1/3", "2/3", 0.3051], ["Ta", "4c", 0, 0, 0.1464], ["O", "6f", 0.2617, 0, 0.25], ["O", "12g", 0.0403, 0.3233, 0.911]], "relaxed_in": "r²SCAN", "starting_structure": "a calculated one from the Materials Project"}, "values": {"gap_slope_with_pressure_meV_per_GPa": 12.9, "gap_slope_with_log_volume_eV": -1.63, "least_direct_gap_slope_with_log_volume_eV": -1.63, "hydrostatic_bulk_modulus_GPa": 127}, "ground_state": {"method": "r²SCAN", "program": "dft", "energy_above_hull_meV_per_atom": 16, "band_gap_eV": 5.09, "band_gap_with_spin_orbit_eV": 5.03, "magnetic_order": "none"}, "notes_on_the_results": {"notes": ["With 2% less and more volume (steps of 0.02 in ln V), and the shape and atoms relaxed, the pressure changes by +2.65 and −2.41 GPa, which is a bulk modulus of 127 GPa. Each 1% of volume changes a by 0.27% and c by 0.46%.", "The r²SCAN gap changes by +31 meV when squeezed and by −34 meV when stretched, so dE/d ln V is −1.63 eV and dE/dP is 12.9 meV per GPa.", "The gap stays direct, so the least direct gap has nearly the same slope.", "The remaining notes are on the crystal's structure and ground state.", "The crystal lies 16 meV per atom above another structure of this formula, one from the Materials Project in space group P2_1/c."]}, "run_times": {"this_property": ["r²SCAN relaxation in a fixed cell, 5 runs (30 atoms, 144 k-points): from 22 s (4 steps) to 43 s (5 steps) on 16 vCPUs (AMD EPYC), summing to 2.6 min.", "r²SCAN single point with band energies, 3 runs (30 atoms, 36 k-points): from 10 s to 11 s (both of those: bands at 20 k-points) on 16 vCPUs (AMD EPYC), summing to 32 s.", "Together these used 50 vCPU-minutes."]}}